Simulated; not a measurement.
{"formula": "Cs2PtCl6", "space_group": "Fm-3m", "property": "refractive index and optical absorption", "method": {"name": "r²SCAN+rVV10 by independent particles, moved to HSE06's gap, without excitons, local fields, phonons or spin–orbit coupling", "program": "dft", "known_error": "In our tests on 54 crystals with direct gaps over 1.2 eV, it missed the refractive index measured below the gap by 3% on average, while Abbe numbers were about a quarter too high, and absorption near the edge was often only half the measured."}, "notes": ["If p, d or f levels of Pt form a band edge, spin–orbit coupling mixes them, which can brighten a weak or forbidden transition, though not one that parity forbids.", "If this gap lies between the filled and the empty d levels of Pt, excitations within that shell can absorb light far below it.", "The onsets share the error of HSE06's gap. We have no test on such crystals, and in our tests on nine compounds of Pd, Pt or Ir without moments, none an oxide, fluoride or chloride, HSE06 missed the measured gap by 0.3 eV on average, either way.", "The remaining notes are on the crystal's structure and ground state.", "In our tests on compounds of Rh, Ir, Pd, Pt or Au with oxygen or a halogen, the gap in r²SCAN+rVV10 was typically 30 to 50% narrower than HSE06's, which may itself be too wide.", "With spin–orbit coupling a gap in r²SCAN+rVV10 is usually too narrow, so it needn't be nearer the real one than the gap without."], "caution": "Some of these results are doubtful; see the notes after them.", "structure": {"cell": {"a": 10.134}, "sites": [["Cs", "8c", 0.25, 0.25, 0.25], ["Pt", "4a", 0, 0, 0], ["Cl", "24e", 0.2307, 0, 0]], "relaxed_in": "r²SCAN+rVV10", "starting_structure": "a measured one from the Crystallography Open Database"}, "values": {"refractive_index_at_long_wavelengths": 1.89, "electronic_permittivity": 3.58, "refractive_index_at_589_nm": 1.95, "abbe_number": 19, "onset_of_direct_absorption_at_1_per_μm_eV": 3.73, "onset_above_band_gap_eV": 0.42, "onset_of_direct_absorption_at_10_per_μm_eV": 4.13, "direct_absorption_at_589_nm_per_μm": 0, "efficiency_of_an_ideal_solar_cell_0.5_μm_thick_by_direct_absorption_percent": 0.7}, "measured": ["The measured refractive index is 1.757, on a powder (Swanson et al., NBS Circular 539, 1955).", "An index that is measured with visible or near-infrared light lies above its long-wavelength limit, and the more so the nearer the light is to the gap.", "Measured: refractive index 1.757 (cubic I1_1, at 589 nm)."], "ground_state": {"method": "r²SCAN+rVV10", "program": "dft", "energy_above_hull_meV_per_atom": 0, "magnetic_order": "none"}, "notes_on_the_results": {"notes": ["Every transition is moved up by 1.14 eV, which makes the least direct gap 3.31 eV, as in HSE06. That is also its band gap.", "The transition across r²SCAN+rVV10's least direct gap, at X, is forbidden or nearly so: its Kane energy 2|p|²/m is under 0.01 eV. The first transition at that point whose mean Kane energy is 1 eV or more lies 1.62 eV higher.", "Direct absorption that is under 1 per μm, but can still matter in a thick piece, begins at the least direct gap of 3.31 eV.", "Up to 10 eV, the mean ε₂, smoothed, has peaks of 4.6 at 4.7 eV and 6.4 at 6.2 eV.", "Spin–orbit coupling, which is left out, narrows the least direct gap by 0.14 eV, and may move the onsets by as much."]}, "run_times": {"this_property": ["HSE06 single point (9 atoms, 4×4×4 k-mesh): 10 s on 16 vCPUs (AMD EPYC).", "r²SCAN+rVV10 single point with independent-particle optics, 2 runs (9 atoms, 4×4×4 k-mesh): 12 s (1 k-point for the optics, 23 empty bands) and 68 s (52 empty bands) on 4 vCPUs (AMD EPYC).", "Together these used 8.0 vCPU-minutes."]}}